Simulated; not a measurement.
{"series": "HfO2 with 2 Ba on cation sites and 2 anion vacancies, in a cell of 32 formula units, as a (111) film", "what_changes": "the strain", "about": "These values are gathered from the members' own records, and the series may have further members that aren't given here. A pair of members is compared in the methods that have both. The methods disagree on it if two put it in opposite orders, each by more than any stated margin, and it's otherwise too close to tell if one is within that margin. Signs are counted likewise. A percentage is null where the mean size is within the margin. Agreement between methods doesn't show that they're right.", "quantities": [{"quantity": "the monoclinic (P2₁/c) phase's energy over that of the polar phase in the film's named orientation, in meV per formula unit"}, {"quantity": "the tetragonal (P4₂/nmc) phase's energy over that of the polar phase in the film's named orientation, in meV per formula unit"}, {"quantity": "the best-oriented polar phase's energy over that of the polar phase in the film's named orientation, in meV per formula unit"}, {"quantity": "the polar phase's gap, in eV", "methods_and_checks": ["DFT, from structures that the learned potential PET-MAD proposed. Each semilocal functional has its own relaxations, and any other method is a single point on those of r²SCAN+rVV10. A film is a bulk cell, strained from its own composition's stress-free polar phase. The gap counts a defect's level. The nearest checks against measurements follow. The HSE06 gap, against a film of Hf0.5Zr0.5O2: 6% too high on 1 value (mark 10%). This met our marks."], "agreement": {"margin": 0.03, "all methods": {"on_each_pair's_order": {"agree": 1, "disagree": 0, "too_close_to_tell": 2}}}}, {"quantity": "the barrier to uniform reversal across the cation planes, in meV per formula unit"}, {"quantity": "the barrier on the lowest free path found, in meV per formula unit"}, {"quantity": "the polarisation that reverses across the cation planes, in μC/cm²", "methods_and_checks": ["DFT, from structures that the learned potential PET-MAD proposed. Each semilocal functional has its own relaxations, and any other method is a single point on those of r²SCAN+rVV10. A film is a bulk cell, strained from its own composition's stress-free polar phase. The nearest checks against measurements follow, for r²SCAN+rVV10. The polarisation by the tetragonal route, against spontaneous ones inferred from Y-doped HfO2 films: 12% off on 3 values (mark 20%). This met our marks. That polarisation, against √3 times the remanent one of (111) HfO2 films with Ce, Y or Zr: 2.1 times as large on 5 values (mark 20%); the changes are 46% off; 2 of 2 go the right way. This missed our marks. A remanent value counts only the part of a film that is polar and switches."], "agreement": {"margin": 0.3, "all methods": {"on_each_pair's_order": {"agree": 3, "disagree": 0}}}}]}